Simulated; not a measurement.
{"formula": "Sn", "space_group": "Fd-3m", "property": "the bulk modulus, at the volume where the RPA's energy is least", "method": {"name": "the RPA on the bulk modulus, starting from the crystal as relaxed in r²SCAN", "program": "our DFT code", "by_quantity": ["bulk modulus: RPA"], "in_general": "Exact exchange plus correlation in the random-phase approximation (RPA), on r²SCAN's orbitals, at five volumes, without vibrations. The ground state's own method gives the curve's shape. Against measurements listed by Goldzak et al. (2022) and Levämäki et al. (2014), it missed on average by 2% for seven simple insulators, 4% for ten nonmagnetic transition metals and 7% for five soft metals. r²SCAN missed by 3, 8 and 6%. VASP gives the exchange and correlation energies, or our DFT code for a soft metal, and in a check the other repeats them. Our own scripts choose the cells, combine and extrapolate the runs, and fit the curve.", "caveats": ["The error is judged from the energies' scatter and their changes with the settings, and from the error of the volume, on which a modulus depends steeply. It leaves out the RPA's own error."]}, "notes": ["Our DFT code calculated the energy by the RPA, with exact exchange, on r²SCAN's orbitals, at 28.98, 32.02, 35.39, 39.11 and 43.23 Å³ per atom.", "The error is judged from the energies' scatter and their changes with the settings, and from the error of the volume, on which a modulus depends steeply. It leaves out the RPA's own error. The calculations went as far as 216 k-points."], "structure": {"origin_choice": 2, "cell": {"a": 6.566}, "sites": [["Sn", "8a", 0.125, 0.125, 0.125]], "relaxed_in": "r²SCAN", "starting_structure": "a measured one from the Crystallography Open Database"}, "values": {"bulk_modulus_by_the_RPA_in_GPa": 47}, "notes_on_the_results": {"notes": ["Bulk modulus by the RPA: 47 ± 3 GPa, at zero pressure and without vibrations. That is at 34.14 Å³ per atom, where its energy is least.", "From the same cells r²SCAN gives 43 GPa, at its own 35.39 Å³ per atom, and 51 at the RPA's volume.", "At those volumes the RPA's energy lies 152, 15, 0, 77 and 218 meV per atom above the lowest of them, and r²SCAN's figures are 229, 52, 0, 43 and 156.", "r²SCAN's curve is scaled and tilted to fit the RPA's energies, which scatter about it by 1.6 meV per atom. The symmetry is kept, so nothing here tests whether the crystal is stable."], "on_the_method": {"uncertainty_of_the_calculation": {"bulk modulus": "2.2 GPa"}}}, "run_times": {"this_calculation": ["Our DFT code, r²SCAN relaxation in a fixed cell, 5 runs (2 atoms, 14×14×14 k-mesh, 1 step): 3 to 8 s each on 4 vCPUs (AMD EPYC), summing to 23 s.", "Our DFT code, RPA@r²SCAN total energy at reduced cutoffs with its ground state, 7 runs (2 atoms, 200 eV response cutoff): from 2.3 min (5×5×5 k-mesh, 145 empty bands) to 7.7 min (5×5×5 k-mesh, 196 empty bands) on 16 vCPUs, summing to 34 min.", "Our DFT code, RPA@r²SCAN total energy at reduced cutoffs with its ground state, 3 runs (2 atoms, 6×6×6 k-mesh, 200 eV response cutoff): from 7.3 min (161 empty bands) to 10 min (196 empty bands) on 32 vCPUs (Intel Xeon), summing to 27 min.", "Our DFT code, r²SCAN single point, 5 runs (2 atoms, 800 eV cutoff): from 4 s (16×16×16 k-mesh) to 7 s (18×18×18 k-mesh) on 4 vCPUs (AMD EPYC), summing to 27 s.", "Our DFT code, RPA@r²SCAN total energy with its ground state (2 atoms, 5×5×5 k-mesh, 372 empty bands, 400 eV response cutoff): 12 min on 16 vCPUs (Intel Xeon).", "Our DFT code, RPA@r²SCAN total energy with its ground state, 4 runs (2 atoms, 5×5×5 k-mesh, 400 eV response cutoff): from 7.1 min (411 empty bands) to 9.5 min (555 empty bands) on 32 vCPUs (Intel Xeon), summing to 32 min.", "Together these used 44 vCPU-hours."]}}